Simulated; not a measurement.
{"material": "amorphous La₇₃Hf₂₇ oxide", "nominal_atomic_percent": {"Hf": 10.25, "La": 27.7, "O": 62.05}, "how_its_cells_were_made": "The learned potential PET-MAD-S 1.6 cooled 6 melts of about 101 atoms (starting temperature 4000 to 4500 K) at 89 to 99 K/ps, with its pressure corrected to DFT's, to 45% of their starting temperature, and then to 300 K in a few ps. VASP, in r²SCAN+rVV10 without spin, then relaxed each glass's atoms and volume at 0 K. Springs kept the hot anions from pairing. So fast a quench leaves more disorder than a real glass has, and the composition may really crystallise or unmix.", "cell": "Number 4 of 6. One cell's values scatter about the glass's.", "atoms_in_the_cell": {"Hf": 10, "La": 28, "O": 62}, "structure": {"method": "A learned potential's quench, last relaxed in r²SCAN+rVV10 by our DFT code.", "cubic_cell_side_angstrom": 11.723, "positions_angstrom": {"Hf": [[6.5, 1.86, 5.79], [9.97, 8.33, 9.6], [3.88, 8.9, 10.94], [0.72, 8.58, 11.59], [1.75, 5.49, 5.26], [7.74, 4.52, 1.53], [10.36, 5.7, 0.31], [8.52, 3.43, 7.08], [10.74, 2.58, 1.14], [6.85, 9.31, 7.69]], "La": [[10.36, 8.31, 5.81], [1.31, 10.02, 8.3], [3.76, 11.64, 5.43], [8.53, 1.22, 3.04], [9.77, 8.58, 2.21], [2.15, 8.69, 3.07], [9.67, 11.69, 7.67], [1.76, 2.43, 3.41], [2.74, 11.63, 0.82], [1.16, 1.85, 7.21], [2.02, 5.51, 1.51], [4.78, 3.67, 11.18], [1.38, 2.85, 10.51], [7.07, 10.2, 11.06], [5.86, 7.46, 1.75], [6.88, 6.25, 9.57], [4.19, 7.96, 6.02], [5.09, 2.39, 2.74], [8.25, 2.28, 10.47], [10.95, 11.6, 11.0], [4.44, 0.59, 9.19], [10.73, 5.34, 8.16], [4.25, 3.82, 7.18], [2.56, 6.21, 9.33], [7.15, 9.79, 4.31], [7.14, 6.07, 5.12], [11.63, 11.18, 4.08], [10.45, 3.95, 4.54]], "O": [[2.97, 2.57, 8.58], [6.59, 3.91, 6.55], [11.08, 1.83, 3.3], [5.71, 7.85, 4.17], [3.4, 8.51, 8.97], [6.45, 0.52, 4.24], [2.71, 4.72, 11.16], [0.31, 0.58, 8.95], [9.07, 5.14, 6.03], [6.61, 5.21, 3.02], [8.8, 0.03, 10.04], [3.37, 1.65, 11.24], [5.56, 9.9, 6.21], [0.0, 7.08, 1.13], [9.25, 4.02, 0.11], [8.96, 6.34, 1.56], [1.55, 0.86, 5.08], [0.07, 6.13, 6.02], [6.54, 5.34, 0.08], [0.8, 1.48, 1.01], [5.08, 1.25, 7.01], [6.0, 2.17, 10.0], [3.09, 5.98, 6.77], [10.7, 10.04, 8.94], [2.75, 6.65, 3.94], [11.29, 10.61, 6.26], [0.13, 4.31, 0.7], [10.55, 2.92, 6.9], [6.9, 2.69, 1.26], [7.88, 1.56, 7.45], [3.39, 3.7, 2.03], [0.82, 9.97, 1.46], [8.63, 7.85, 4.34], [6.19, 10.62, 8.97], [4.9, 2.77, 4.89], [4.86, 5.17, 9.23], [10.32, 9.12, 11.54], [9.84, 7.43, 7.82], [8.36, 2.52, 5.0], [9.44, 1.03, 0.93], [3.44, 0.66, 2.93], [7.36, 9.2, 1.75], [2.43, 7.47, 11.55], [2.13, 3.57, 5.71], [0.35, 7.82, 9.7], [8.49, 4.24, 8.88], [9.35, 3.58, 2.55], [0.83, 4.64, 3.56], [2.74, 9.55, 5.09], [3.91, 8.84, 1.45], [11.55, 8.77, 3.82], [1.85, 10.11, 10.71], [4.66, 10.73, 11.22], [9.76, 6.37, 10.31], [2.72, 11.57, 7.53], [5.66, 8.03, 11.03], [8.37, 9.92, 6.59], [6.33, 7.37, 7.28], [9.33, 10.78, 3.58], [7.92, 8.61, 9.47], [10.8, 2.24, 10.8], [0.93, 4.58, 8.93]]}}, "density": {"method": "The volume that VASP's r²SCAN+rVV10 gave after the learned potential's quench.", "known_error": "It was 4% from the measured density (root mean square) in 45 oxide glasses and dense films.", "g_per_cm3": 6.87}, "thermal_conductivity": {"method": "Calculated by the harmonic theory of Allen and Feldman, in r²SCAN+rVV10 without spin, by our plane-wave PAW DFT code. That relaxed the cell's atoms again at its volume, to 0.003 eV/Å, and found its force constants by perturbation theory, at 500 eV and Γ. They were interpolated to 4×4×4 wavevectors, with the long-ranged forces of the Born charges. A mode's diffusivity sums its couplings to the others by the heat flux, and we gave that sum's delta function a Gaussian's standard deviation of 0.84 meV, which is four spacings of the lower half of the modes. The modes have Bose–Einstein statistics, and the structure is frozen at every temperature. Anharmonicity, the long free paths of sound waves, any electrons' heat and a film's interfaces are left out.", "known_error": "It usually reads low, and it failed its check on films. For about 55 bulk oxide glasses at room temperature, it gave a median 0.8 of the measured value, and 0.65 to 1.1 for eight in ten. About a quarter of those were measured as diffusivities, which we multiplied by our own heat capacities. For 19 oxide and nitride films the median was 0.8 too, but that range was 0.5 to 1.6, and it predicted the changes between one laboratory's films no better than assuming none. In–Zn and In–Ga–Zn oxides read 0.45 to 0.75, and no oxide of Hf or Zr could be checked. Other temperatures are nearly unchecked, and the cold values can be much lower still, as Si₃N₄'s was at 100 K.", "cautions": ["Some of these results are doubtful; see the notes after them."], "at_300_k_w_per_m_k": 0.71, "along_x_y_and_z_at_300_k_w_per_m_k": [0.73, 0.706, 0.695], "by_temperature_w_per_m_k": {"100 K": 0.405, "150 K": 0.531, "200 K": 0.616, "250 K": 0.672, "300 K": 0.71, "400 K": 0.755, "500 K": 0.779, "600 K": 0.792}, "notes_on_the_results": {"cautions": ["In this cell, some interpolated modes away from Γ are imaginary, and are left out."]}}, "dielectric_response": {"method": "Perturbation theory in r²SCAN+rVV10 by our DFT code, on a shifted 2×2×2 mesh, with the ions' part from the harmonic modes at Γ. One soft mode can dominate that part in a cell.", "known_error": "These weren't themselves checked against measurements. In 356 oxide cells both constants were a median 2% above those of a method in VASP, whose static constant erred by about 25% against measured oxides. That one was 1.6 to 1.8 times too high for five of nine films with much La or Zr, and only 0.4 to 0.6 of the four highest measured constants, those of Nb₂O₅, SrTa₂O₆, LaLuO₃ and a bismuth borate.", "electronic_dielectric_constant": 4.21, "static_dielectric_constant": 24.0, "mean_born_charges_e": {"Hf": 4.58, "La": 4.1, "O": -2.59}}, "run_times": ["r²SCAN+rVV10 relaxation, perturbation theory with a field and Allen–Feldman sums in our DFT code (100 atoms): 960 s on 16 vCPUs (AMD EPYC)."]}